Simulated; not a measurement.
{"formula": "Hf3TiN2", "space_group": "Amm2", "property": "electric field gradients and quadrupole couplings", "method": {"name": "r²SCAN", "program": "dft", "known_error": "In our tests on 74 crystals, 83 quadrupole couplings of various elements lay typically 10% from the measured ones, and within 25% four times in five, though small ones can be far off."}, "notes": ["The gradients are for atoms at rest. Vzz is the tensor's principal value of largest size. A coupling is the size of eQVzz/h, for the isotope's tabulated quadrupole moment Q (Stone, IAEA, INDC(NDS)-0833, 2021). A site's number counts its element's sites in the structure's order.", "Spin–orbit coupling is left out, which can move the gradients at and beside Hf. In our tests it moved some heavy elements' by next to nothing, and Bi's in Bi₂Se₃ by over half."], "caution": "Some of these results are doubtful; see the notes after them.", "structure": {"cell": {"a": 3.198, "b": 7.536, "c": 7.269}, "sites": [["Hf", "2a", 0, 0, 0], ["Hf", "4e", 0.5, 0.2068, 0.298], ["Ti", "2a", 0, 0, 0.5968], ["N", "2a", 0, 0, 0.3058], ["N", "2b", 0.5, 0, 0.7848]], "relaxed_in": "r²SCAN", "starting_structure": "a calculated one from the Open Quantum Materials Database"}, "values": {"sites": {"Hf1": {"Vzz_1e21_V_per_m2": 22.6, "asymmetry": 0.3, "isotope": "177Hf", "quadrupole_coupling_size_MHz": 1839, "highest_NQR_line_MHz": 390}, "Hf2": {"Vzz_1e21_V_per_m2": 20.2, "asymmetry": 0.55, "isotope": "177Hf", "quadrupole_coupling_size_MHz": 1644, "highest_NQR_line_MHz": 341}, "Ti": {"Vzz_1e21_V_per_m2": 4.73, "asymmetry": 0.69, "isotope": "49Ti", "quadrupole_coupling_size_MHz": 28.3, "highest_NQR_line_MHz": 5.76}, "N1": {"Vzz_1e21_V_per_m2": 0.07, "asymmetry": 0.75, "Vzz_axis": "along b", "isotope": "14N", "quadrupole_coupling_size_MHz": 0.034, "highest_NQR_line_MHz": 0.032}, "N2": {"Vzz_1e21_V_per_m2": -0.54, "asymmetry": 0.57, "Vzz_axis": "along b (towards a neighbouring Hf)", "isotope": "14N", "quadrupole_coupling_size_MHz": 0.268, "highest_NQR_line_MHz": 0.239}}}, "ground_state": {"method": "r²SCAN", "program": "dft", "energy_above_hull_meV_per_atom": 35, "magnetic_order": "none"}, "notes_on_the_results": {"notes": ["At N1, a coarser mesh of k-points changes the gradient by 13%.", "By Löwdin's projections, N1's p orbital along the axis of Vzz holds 1.40 electrons, and the two across it 1.40 each on average; N2's p orbital along the axis of Vzz holds 1.41 electrons, and the two across it 1.39 each on average. These counts move charge from anions to cations, so they compare only between sites with like neighbours, and to about 0.03 electron. In our tests an imbalance of under 0.2 electron followed the gradient poorly.", "At Hf1, Hf2 and Ti, a coarser mesh of k-points may change the gradient by up to a quarter, or by 0.04 × 10²¹ V/m² where it is small."]}, "run_times": {"this_property": ["r²SCAN single point with electric field gradients (6 atoms, 4,608 k-points): 26 s on 16 vCPUs (AMD EPYC).", "r²SCAN single point with electric field gradients (6 atoms, 2,016 k-points): 41 s on 4 vCPUs (AMD EPYC).", "r²SCAN single point (6 atoms, 1,000 k-points): 28 s on 4 vCPUs (AMD EPYC).", "Together these used 12 vCPU-minutes."]}}